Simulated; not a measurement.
{"formula": "SrAgScTe2Se", "space_group": "Cmcm", "property": "refractive index and optical absorption", "method": {"name": "r²SCAN+rVV10 by independent particles, moved to HSE06's gap, without excitons, local fields, phonons or spin–orbit coupling", "program": "dft", "known_error": "In our tests on 54 crystals with direct gaps over 1.2 eV, it missed the refractive index measured below the gap by 3% on average, while Abbe numbers were about a quarter too high, and absorption near the edge was often only half the measured."}, "notes": ["If p, d or f levels of Te form a band edge, spin–orbit coupling mixes them, which can brighten a weak or forbidden transition, though not one that parity forbids, and can shrink the spread between polarisations.", "The onsets share the error of HSE06's gap. In our tests on 80 compounds of Cu or Ag, HSE06 missed the measured gap by 0.35 eV on average, and was usually too narrow.", "The remaining notes are on the crystal's structure and ground state.", "r²SCAN+rVV10 puts Cu's and Ag's filled d levels too high, so such a compound's gap is typically 0.6 to 1.1 eV too narrow, and can close.", "With spin–orbit coupling a gap in r²SCAN+rVV10 is usually too narrow, so it needn't be nearer the real one than the gap without."], "caution": "Some of these results are doubtful; see the notes after them.", "structure": {"cell": {"a": 4.272, "b": 14.241, "c": 10.626}, "sites": [["Ag", "4c", 0, 0.4746, 0.25], ["Sr", "4c", 0, 0.7423, 0.25], ["Sc", "4a", 0, 0, 0], ["Te", "8f", 0, 0.3587, 0.046], ["Se", "4c", 0, 0.08, 0.25]], "relaxed_in": "r²SCAN+rVV10", "starting_structure": "a calculated one from the Open Quantum Materials Database"}, "values": {"refractive_index_at_long_wavelengths": 2.93, "electronic_permittivity": 8.58, "refractive_index_at_589_nm": 3.39, "refractive_index_at_589_nm_by_polarisation": {"along a": 3.42, "along b": 3.41, "along c": 3.36}, "birefringence_at_long_wavelengths": 0.123, "birefringence_at_589_nm": 0.064, "abbe_number": null, "onset_of_direct_absorption_at_1_per_μm_eV": 1.63, "onset_above_band_gap_eV": 0.38, "onset_of_direct_absorption_at_10_per_μm_eV": 2.46, "direct_absorption_at_589_nm_per_μm": 5.3, "efficiency_of_an_ideal_solar_cell_0.5_μm_thick_by_direct_absorption_percent": 21.5}, "ground_state": {"method": "r²SCAN+rVV10", "program": "dft", "energy_above_hull_meV_per_atom": 67, "magnetic_order": "none"}, "notes_on_the_results": {"notes": ["Every transition is moved up by 0.54 eV, which makes the least direct gap 1.55 eV, as in HSE06. The band gap in HSE06 is 1.25 eV, and without phonons nothing is absorbed between the two.", "The transition across r²SCAN+rVV10's least direct gap, at Γ, is weak: its Kane energy 2|p|²/m is 0.39 eV, as a mean over polarisations (1.2 along a, 0.00 along b and 0.00 along c). The first transition at that point whose mean Kane energy is 1 eV or more lies 0.78 eV higher.", "Some polarisation reaches 1 per μm at 1.56 eV, and at 2.23 eV all of them do, a spread of 0.66 eV. By axis, it is first reached at 1.56 eV along a, 1.77 eV along b and 2.23 eV along c.", "Up to 9 eV, the mean ε₂, smoothed by 0.1 eV, has peaks of 9.1 at 3.1 eV, 9.0 at 3.9 eV and 10 at 5.2 eV.", "Light of 589 nm lies above the direct gap, so the index there is the real part of a complex one, which we haven't tested and which can change fast with the wavelength. The mean index rises by 0.5090 from 656 to 486 nm, for an Abbe number of 4.7, which doesn't count, since the crystal absorbs at or near those wavelengths.", "Sunlight (AM1.5G) offers 37.6 mA/cm² above the band gap of 1.25 eV, of which a film 500 nm thick on a mirror, with no reflection at its front, absorbs 24.8 by direct transitions. With only the radiative loss of a perfect absorber with that gap, a film's efficiency would be 21.5%. With so indirect a gap a real film also absorbs with a phonon's help, as silicon does, and could be far more efficient.", "Spin–orbit coupling, which is left out, narrows the least direct gap by 0.19 eV, and may move the onsets by as much. The absorption at 589 nm could then be much stronger."]}, "run_times": {"this_property": ["HSE06 single point with band energies (12 atoms, 81 k-points, bands at 5 k-points): 39 s on 16 vCPUs (AMD EPYC).", "HSE06 single point (12 atoms, 81 k-points): 29 s on 16 vCPUs (AMD EPYC).", "r²SCAN+rVV10 single point with independent-particle optics (12 atoms, 120 k-points, 60-point k-mesh for the optics, 167 bands, k·p interpolation between the k-points): 2.4 min on 4 vCPUs (AMD EPYC).", "r²SCAN+rVV10 single point with independent-particle optics (12 atoms, 120 k-points, 1 k-point for the optics, 39 empty bands): 52 s on 4 vCPUs (AMD EPYC).", "Together these used 31 vCPU-minutes."]}}